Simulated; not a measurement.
{"formula": "URh2Si2", "space_group": "I4/mmm", "property": "Bader charges", "method": {"name": "r²SCAN, with Bader's analysis of the density", "program": "our DFT code", "known_error": "In our tests on over 100 crystals, our DFT code's and VASP's mean charges of an element differed by 0.01 e in the median, and by about 0.3 e at most, in perchlorates, where our DFT code's match a calculation with all the electrons."}, "notes": ["A Bader charge is not an oxidation state: in a salt it's usually smaller, and in an alloy it also counts how the atoms share the space.", "Our own script averages the atoms' charges, and gives any maximum of the density on a bond between two like atoms of a non-metal or metalloid to those atoms.", "Electrons between the atoms, as in an electride, count as an atom's unless the density has a maximum there.", "The values leave out spin–orbit coupling.", "The remaining notes are on the crystal's structure and ground state.", "A partly filled 5f shell has several states in r²SCAN, and a calculation can end in one that is up to 0.1 eV per atom above the lowest, with another gap and another ranking of the magnetic orders. In our tests, r²SCAN's volumes for metals with moments on uranium ran from 4% too small to 7% too large.", "DFT can miss strong correlation in the 5f bands of uranium, so the real states at the Fermi level may be quite different.", "r²SCAN can give a metal moments that are too large, or that the real one lacks, and can choose the wrong order."], "caution": "The crystal's structure or ground state is in some doubt; see the notes after the results.", "values": {"mean_charges_e": {"U": 1.62, "Rh": -0.97, "Si": 0.16}, "mean_basin_volumes_Å3": {"U": 19.9, "Rh": 17.8, "Si": 13.4}}, "structure": {"cell": {"a": 4.057, "c": 9.979}, "sites": [["U", "2a", 0, 0, 0], ["Rh", "4d", 0, 0.5, 0.25], ["Si", "4e", 0, 0, 0.3796]], "relaxed_in": "r²SCAN", "starting_structure": "a measured one from the Crystallography Open Database"}, "ground_state": {"method": "r²SCAN", "program": "our DFT code", "energy_above_hull_meV_per_atom": 0, "magnetic_order": "antiferromagnetic"}, "notes_on_the_results": {"notes": ["The remaining notes are on the crystal's structure and ground state.", "Learned potentials relaxed some other structures of this formula and put them higher, and DFT didn't calculate them, so one may still be lower.", "The ground state's moments on uranium are the spins alone, without the orbital moments that spin–orbit coupling brings. The real moments on uranium, and their order, may be quite different, and in many such metals they vanish."]}, "run_times": {"this_property": ["Our DFT code, r²SCAN single point with Bader charges (10 atoms, 576 k-points, spin-polarised): 36 s on 16 vCPUs (AMD EPYC)."]}}